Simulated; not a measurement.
{"formula": "SrCaSi", "space_group": "Pnma", "property": "point defect", "of": {"defect": "interstitial Sr"}, "method": {"name": "HSE06 supercell at one k-point, with the atoms held where r²SCAN left them after a search in PBEsol, and corrected for its size", "program": "VASP 6.6.1, with our DFT code for the band gap and the permittivities, and pydefect 0.10.1 for the correction", "known_error": "This sort of defect wasn't checked systematically, but donors' levels deeper than 0.1 eV were 0.3 eV from measured ones on average, and anion vacancies' 0.5 eV."}, "notes": ["Charges from +2 to 0 were calculated, in a supercell of 48 atoms whose images lie 12.2 Å apart. There, at one mean-value k-point, away from Γ, VASP relaxed eight defect structures with PBEsol, and then, with r²SCAN, the best at each charge that the defect held. A relaxation stops, often at its first step in the second functional, once it is predicted to gain under 4 meV more in the first or 8 meV in the second, and that gain is counted. One that runs out of steps may have up to 50 meV left. The size correction (after Kumagai and Oba) uses a static permittivity of 23 to 26 by axis.", "Only its likeliest places were calculated, so a lower one may have been missed. Only the nearest neighbours are listed, so longer bonds may be left out.", "A shallow level's depth isn't the hybrid's own, since the model takes its mass and permittivity from the study in r²SCAN."], "caution": "Some of these results are doubtful; see the notes after them.", "values": {"host_band_gap_eV": 0.86, "stable_charges": [2, 1, 0], "further_charges_may_be_stable": true, "transition_levels": [{"charges": "+2/+1", "above_valence_band_eV": 0.83, "below_conduction_band_eV": 0.03, "kind": "shallow donor"}, {"charges": "+1/0", "above_valence_band_eV": 0.86, "below_conduction_band_eV": 0.0, "kind": "shallow donor"}]}, "structure": {"cell": {"a": 8.098, "b": 4.933, "c": 9.097}, "sites": [["Sr", "4c", 0.0222, 0.25, 0.1794], ["Ca", "4c", 0.1475, 0.25, 0.5744], ["Si", "4c", 0.2681, 0.25, 0.895]], "relaxed_in": "r²SCAN", "starting_structure": "a measured one from the Crystallography Open Database"}, "ground_state": {"method": "r²SCAN", "program": "our DFT code", "energy_above_hull_meV_per_atom": 0, "magnetic_order": "none"}, "notes_on_the_results": {"notes": ["VASP then ran HSE06 on three of the defect's structures and on the perfect cell, with the atoms held. Those are the states that were stable in r²SCAN or might become so, and the hybrid hasn't tested any other charge. The valence-band top is the perfect cell's highest level, moved by r²SCAN's step from its k-point to the true top, and the gap of 0.9 eV is HSE06's by our DFT code.", "As the Fermi level rises through the gap, the defect's charge goes from +2 to +1, then 0. (+2/+1) is shallow: no deeper state of its electron was found, and a hydrogen-like model with a calculated band mass of 0.28 free-electron masses binds it by roughly 0.026 eV. (+1/0) is shallow: no deeper state of its electron was found, and a hydrogen-like model with a calculated band mass of 0.28 free-electron masses binds it by under 0.01 eV. No negative state was found to be stable in the gap.", "Counting from the valence-band top, the study from r²SCAN's energies, in the same gap, has (+2/+1) shallow, about 0.026 eV from the conduction-band bottom by a hydrogen-like model; (+1/0) shallow, under 0.01 eV from the conduction-band bottom by a hydrogen-like model.", "At a charge of +2, it has 1 Ca at 2.82 Å, 4 Si at 2.96 to 3.19 Å and 3 Sr at 3.08 to 3.21 Å.", "No run was made at a negative charge, since the search stops where PBEsol shows no level of the defect's own for more electrons, so such a state isn't ruled out.", "The remaining notes are on the crystal's structure and ground state.", "At its size, the gap in r²SCAN is typically 20 to 40% too narrow, by our tests, and can be under half the real one."]}, "run_times": {"this_property": ["Our DFT code, r²SCAN single point (12 atoms, 45 k-points): 8 s on 4 vCPUs (AMD EPYC).", "Our DFT code, HSE06 single point with band energies (12 atoms, 54 k-points, bands at 3 k-points): 2.5 min on 16 vCPUs (AMD EPYC).", "Our DFT code, r²SCAN single point with band energies (12 atoms, 54 k-points, bands at 4 k-points): 9 s on 4 vCPUs (AMD EPYC).", "Our DFT code, r²SCAN DFPT Γ-point phonons, permittivity and Born charges with their ground state (12 atoms, 108 k-points, 500-point k-mesh for the density and further k-points of its own for the field's response): 2.3 min on 16 vCPUs (AMD EPYC).", "pydefect, finite-size charge corrections, 9 runs: 2 to 3 s each on 4 vCPUs (AMD EPYC), summing to 19 s.", "Its runs, timed or not, include those on the perfect crystal, and the semilocal search for the defect's structures."]}}